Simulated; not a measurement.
{"subject": "Diffusion of one Au adatom at an A step (with a square microfacet) of Co(0001)", "series": ["Adatoms at an A step (with a square microfacet) of Co(0001), in which the adatom changes", "Au adatoms at an A step (with a square microfacet) of metals' close-packed faces, in which the substrate's metal changes"], "substrate": "The cell has Co₁₀₈ and one adatom, in 7.55 × 17.90 Å at 90°, and is 24.5 Å high. It was cut from the hcp crystal (a = 2.516 Å in RPBE, and r²SCAN+rVV10's c/a of 1.626), with close-packed rows along x, and its lowest 54 atoms are held. The slab is the vicinal (1 0 -1 8) face, whose straight steps have no kinks and lie only four or five rows apart. In RPBE the slab's moments of over 0.3 μB are all parallel. The clean slab was relaxed in each semilocal method, also from one random shake, which found nothing lower by over 0.02 eV. No other reconstruction was tried, whatever the real face does.", "method": {"RPBE": "Plane-wave PAW in the DFT code, with a cutoff of 420 eV (the middle of a smooth one), 4 × 2 k-points shifted off Γ, Gaussian smearing of 0.15 eV extrapolated to zero, and a dipole correction. Spin is collinear, with a free moment. Each site and saddle is converged to 0.03 eV/Å on DFT's own forces, and each saddle's DFT curvature along its path is negative or nearly zero, unless a doubt says otherwise. Forces had an SCF tolerance of 1e-6 eV an atom, which is looser than the default. Each energy had the default, and the program's search for lower electronic states. In a magnetic slab that search keeps the order of the slab's moments.", "r²SCAN+rVV10": "Converged in the same way at its own lattice constant (-2.1%), with a cutoff of 510 eV. Its points began at RPBE's, and it had no search of its own for other sites or paths.", "search": "The learned potential PET-OMat-S v1.0.0, corrected to this case's 38 RPBE points, proposed the structures. From 16 unlike places it found 6 sites and traced 4 paths between sites, and 3 exchanges with one surface atom, of which DFT followed the lowest if it came within about 0.6 eV of the hops. Every energy here is DFT's, but which sites a saddle joins, and the stability of each point in other directions, rest on that corrected potential.", "left_out": "The energies have no zero-point or thermal part, and no spin–orbit coupling. The cell is neutral, and the surface has no defects but those named."}, "known_errors": ["Against 5 measured barriers along steps, r²SCAN+rVV10's median error is 35% (0.27 eV), and against 10 measured Ehrlich–Schwoebel barriers it is 0.15 eV (120% of their mean size), with 0.68 eV the worst. PBEsol's are 39% and 136%, and RPBE's 30% and 98%. Always guessing the median measured value would err by 18% and 0.05 eV (44%), so both miss our marks. It was noticed afterwards that one measured descent probably counts from a trap at the step's brink. Counted so, r²SCAN+rVV10's median error falls to 0.10 eV (85%), which still misses. Real steps have kinks, at which descent can be easier. On flat faces, mostly of metals, r²SCAN+rVV10's barriers have a median error of 26% against 87 measurements, which misses our mark of 20%.", "Against 26 measured adsorption energies of metal atoms, nearly all on metals, r²SCAN+rVV10's median error is 26% (0.53 eV; always guessing the measured median gives 15%), and it binds too strongly in 21. That misses our mark of 10%.", "A harder search from other starts, begun on another potential, was made for 7 random cases of this sort (1 slower one had not ended, and may do worse). It changed none of 27 barriers by over 0.03 eV, and 1 more had a value in only one of the searches. Rearranged structures are only met by chance, and it met one over 0.1 eV below the usual search's lowest in none of those cases.", "In 4 random cases at steps, one more layer with a finer k-mesh and more vacuum changed barriers by a mean of 0.02 eV (4% of their mean size) and at most 0.05 eV, and adsorption energies by a mean of 0.01 eV (1% or less of their mean size) and at most 0.01 eV. It changed one case's Ehrlich–Schwoebel barriers by more, from +0.09 to -0.06 eV by a hop, and from -0.07 to -0.16 by exchange. Wider terraces weren't tried. "], "meanings": "An adsorption energy is from the clean slab and the free atom, and is negative where the atom binds. The terrace's hop runs along the step, between the first and second rows behind the edge's own. A barrier for descending counts from the lowest site at the brink, or from the terrace's if the brink has none. An Ehrlich–Schwoebel barrier is the descent's saddle less that of the terrace's hop. In an exchange the adatom takes the place of an atom of the edge, and pushes it out to the step's foot. Exchange on the terrace and along the foot isn't covered, though on some (100) faces it is the terrace's easier move.", "energies_eV": {"barrier for hopping on the terrace": {"RPBE": 0.078, "r²SCAN+rVV10": 0.106}, "barrier for hopping along the step's foot": {"RPBE": 0.233, "r²SCAN+rVV10": 0.287}, "barrier for descending by a hop": {"RPBE": 0.312, "r²SCAN+rVV10": 0.487}, "Ehrlich–Schwoebel barrier, by a hop": {"RPBE": 0.105, "r²SCAN+rVV10": 0.319}, "barrier for descending by exchange": {"RPBE": 0.598, "r²SCAN+rVV10": 0.278}, "Ehrlich–Schwoebel barrier, by exchange": {"RPBE": 0.391, "r²SCAN+rVV10": 0.11}, "energy at the step's foot, from the terrace": {"RPBE": -0.443, "r²SCAN+rVV10": -0.574}, "adsorption energy at the step's foot": {"RPBE": -3.046, "r²SCAN+rVV10": -4.205}}, "rates_per_second": {"about": "At 25, 100, 250 and 400 °C, for crossing one copy of that saddle from the site that its barrier counts from, by transition-state theory with no tunnelling or recrossing. Every method takes RPBE's prefactors, which treat the adatom alone, on a held slab, as a quantum harmonic oscillator. The prefactors haven't been checked against measurements, and an error of 0.1 eV in a barrier changes a rate 49-fold at 25 °C and 5.6-fold at 400 °C.", "hopping on the terrace": {"prefactor": "9.1e11, 9.1e11, 9.1e11, 9.1e11 (from vibrations of 1.2, 1.2 and 3.2 THz at the site, and 1.6 and 3.2 THz across the saddle)", "RPBE": "4.4e10, 8.0e10, 1.6e11, 2.4e11", "r²SCAN+rVV10": "1.5e10, 3.4e10, 8.7e10, 1.5e11"}, "hopping along the step's foot": {"prefactor": "1.8e12, 1.8e12, 1.8e12, 1.8e12 (from vibrations of 1.6, 2.2 and 2.9 THz at the site, and 1.8 and 3.0 THz across the saddle)", "RPBE": "2.1e8, 1.3e9, 1.0e10, 3.2e10", "r²SCAN+rVV10": "2.5e7, 2.4e8, 3.1e9, 1.3e10"}, "descending by a hop": {"prefactor": "1.0e12, 1.0e12, 1.0e12, 1.0e12 (from vibrations of 1.2, 1.3 and 3.2 THz at the site, and 1.6 and 3.2 THz across the saddle)", "RPBE": "5.4e6, 6.2e7, 1.0e9, 4.7e9", "r²SCAN+rVV10": "5.9e3, 2.7e5, 2.1e7, 2.3e8"}, "descending by exchange": {"prefactor": "9.1e11, 9.1e11, 9.1e11, 9.1e11 (assumed to be that for hopping on the terrace, so these rates may be tenfold off or more)", "RPBE": "7.1e1, 7.6e3, 1.6e6, 3.0e7", "r²SCAN+rVV10": "1.8e7, 1.6e8, 1.9e9, 7.5e9"}}, "sites_and_saddles_in_RPBE": {"terrace site": {"nearest_neighbours_A": "2 Co at 2.59, 1 Co at 2.61", "distance_beyond_the_edge's_row_A": -2.8, "height_over_the_edge's_row_A": 2.21, "most_displaced_atom_of_the_slab": "Co, by 0.04 Å", "adatom's_Bader_charge_e": -0.35, "adatom's_Hirshfeld_moment_muB_along_the_top_layer's": 0.12, "change_in_the_work_function_eV": -0.07, "atoms_around_the_adatom_A": "Au 0.00 0.00 0.00; Co -1.28 1.15 -1.94; Co 1.28 1.15 -1.94; Co 0.00 -1.00 -2.41; Co 0.00 3.25 -1.50; Co -2.52 -0.98 -2.42; Co 2.52 -0.98 -2.42; Co 0.00 0.87 -4.03"}, "saddle on the terrace": {"energy_over_the_terrace_site_eV": 0.078, "nearest_neighbours_A": "2 Co at 2.54, 1 Co at 2.95", "distance_beyond_the_edge's_row_A": -3.23, "height_over_the_edge's_row_A": 2.22, "most_displaced_atom_of_the_slab": "Co, by 0.06 Å", "adatom's_Bader_charge_e": -0.35, "adatom's_Hirshfeld_moment_muB_along_the_top_layer's": 0.1, "change_in_the_work_function_eV": -0.06, "adatom's_rough_share_of_the_motion_along_the_path": 0.97, "atoms_around_the_adatom_A": "Au 0.00 0.00 0.00; Co -0.57 1.61 -1.88; Co 0.73 -0.58 -2.37; Co -1.78 -0.55 -2.29; Co 1.94 1.53 -1.83; Co -3.08 1.56 -1.88; Co -0.54 -2.70 -2.83; Co 0.71 3.69 -1.43; Co 3.24 -0.56 -2.35"}, "site at the brink": {"energy_over_the_terrace_site_eV": -0.129, "nearest_neighbours_A": "3 Co at 2.60", "distance_beyond_the_edge's_row_A": -0.64, "height_over_the_edge's_row_A": 2.19, "most_displaced_atom_of_the_slab": "Co, by 0.04 Å", "adatom's_Bader_charge_e": -0.38, "adatom's_Hirshfeld_moment_muB_along_the_top_layer's": 0.13, "change_in_the_work_function_eV": -0.01, "atoms_around_the_adatom_A": "Au 0.00 0.00 0.00; Co 1.28 1.14 -1.95; Co -1.28 1.14 -1.95; Co 0.00 -0.99 -2.41; Co 2.52 -0.96 -2.42; Co -2.52 -0.97 -2.42; Co 0.00 0.91 -4.01"}, "saddle of the descent by a hop": {"energy_over_the_terrace_site_eV": 0.183, "nearest_neighbours_A": "2 Co at 2.52", "distance_beyond_the_edge's_row_A": 1.42, "height_over_the_edge's_row_A": 1.71, "most_displaced_atom_of_the_slab": "Co, by 0.05 Å", "adatom's_Bader_charge_e": -0.38, "adatom's_Hirshfeld_moment_muB_along_the_top_layer's": 0.13, "change_in_the_work_function_eV": 0.11, "adatom's_rough_share_of_the_motion_along_the_path": 0.99, "atoms_around_the_adatom_A": "Au 0.00 0.00 0.00; Co 1.27 -1.00 -1.94; Co -1.28 -0.99 -1.94; Co 1.25 0.92 -3.48; Co -1.27 0.92 -3.48; Co -0.01 -3.09 -2.44; Co -0.01 -1.22 -4.01"}, "saddle of the descent by exchange": {"energy_over_the_terrace_site_eV": 0.469, "nearest_neighbours_A": "1 Co at 2.55, 1 Co at 2.59, 1 Co at 2.70, 1 Co at 2.75", "distance_beyond_the_edge's_row_A": -0.49, "height_over_the_edge's_row_A": 1.68, "most_displaced_atom_of_the_slab": "Co, by 1.33 Å, with its neighbours 1 Co at 2.22, 1 Co at 2.32, 1 Co at 2.54, 1 Au at 2.55, 1 Co at 2.59 Å", "adatom's_Bader_charge_e": -0.48, "adatom's_Hirshfeld_moment_muB_along_the_top_layer's": 0.13, "change_in_the_work_function_eV": 0.01, "adatom's_rough_share_of_the_motion_along_the_path": 0.26, "atoms_around_the_adatom_A": "Au 0.00 0.00 0.00; Co -0.90 1.97 -1.34; Co 1.06 -1.31 -1.97; Co -1.47 -1.21 -1.92; Co 2.18 0.80 -1.46; Co -2.89 0.80 -1.49; Co 1.02 0.64 -3.54; Co -1.46 0.66 -3.52; Co -0.21 -3.36 -2.46"}, "site at the step's foot": {"energy_over_the_terrace_site_eV": -0.443, "nearest_neighbours_A": "2 Co at 2.65, 2 Co at 2.66, 1 Co at 2.67", "distance_beyond_the_edge's_row_A": 2.31, "height_over_the_edge's_row_A": 0.3, "most_displaced_atom_of_the_slab": "Co, by 0.04 Å", "adatom's_Bader_charge_e": -0.42, "adatom's_Hirshfeld_moment_muB_along_the_top_layer's": 0.12, "change_in_the_work_function_eV": 0.0, "atoms_around_the_adatom_A": "Au 0.00 0.00 0.00; Co -1.27 -2.19 -0.79; Co 1.27 -2.19 -0.79; Co 1.28 -0.26 -2.32; Co -1.28 -0.26 -2.32; Co 0.00 1.87 -1.90; Co 2.52 1.86 -1.90; Co -2.52 1.86 -1.90; Co 0.00 -2.41 -2.86"}, "saddle along the step's foot": {"energy_over_the_terrace_site_eV": -0.21, "nearest_neighbours_A": "1 Co at 2.54, 1 Co at 2.65, 1 Co at 2.70, 1 Co at 2.76", "distance_beyond_the_edge's_row_A": 2.68, "height_over_the_edge's_row_A": 0.26, "most_displaced_atom_of_the_slab": "Co, by 0.09 Å", "adatom's_Bader_charge_e": -0.39, "adatom's_Hirshfeld_moment_muB_along_the_top_layer's": 0.09, "change_in_the_work_function_eV": -0.01, "adatom's_rough_share_of_the_motion_along_the_path": 0.95, "atoms_around_the_adatom_A": "Au 0.00 0.00 0.00; Co -0.09 -0.65 -2.46; Co -0.09 -2.51 -0.86; Co 1.18 1.48 -1.92; Co -1.34 1.47 -1.91; Co 2.43 -0.63 -2.37; Co -2.61 -0.64 -2.37; Co 2.42 -2.54 -0.85; Co -2.60 -2.55 -0.85; Co -0.09 3.59 -1.47; Co 1.17 -2.78 -2.91"}}, "clean_surface": {"work_function_eV": {"RPBE": 4.43, "r²SCAN+rVV10": 4.72}, "largest_Hirshfeld_moment_of_an_atom_muB": {"RPBE": 1.9, "r²SCAN+rVV10": 2.0}}, "free_atom": {"moment_muB": {"RPBE": 1.0, "r²SCAN+rVV10": 1.0}}, "run_times": ["r²SCAN+rVV10 relaxation of a bulk metal in the DFT code (2 atoms): 14 s on 8 vCPUs (AMD EPYC).", "r²SCAN+rVV10 relaxation of a clean slab (108 atoms): 966 s on 16 vCPUs (AMD EPYC).", "RPBE relaxation of a bulk metal in the DFT code (2 atoms): 13 s on 8 vCPUs (AMD EPYC).", "RPBE relaxation of a clean slab, 2 runs (108 atoms): 85 to 356 s each on 16 vCPUs (AMD EPYC).", "search for sites and paths on the learned potential PET-OMat-S v1.0.0 (109 atoms): 165 s on 8 vCPUs (AMD EPYC).", "RPBE single points that steer the search in the DFT code, 7 runs (109 atoms): 153 to 675 s each on 16 vCPUs (AMD EPYC, AMD EPYC 9755, Intel Xeon).", "search for sites and paths on the learned potential PET-OMat-S v1.0.0, corrected to the DFT points so far, 4 runs (109 atoms): 186 to 421 s each on 8 vCPUs (AMD EPYC, Intel Xeon).", "RPBE points that settle a minimum, and its search for lower states, in the DFT code, 5 runs (109 atoms): 605 to 1,524 s each on 16 vCPUs (Intel Xeon, Intel Xeon 6975P-C).", "RPBE points that settle a saddle, and its search for lower states, in the DFT code, 4 runs (109 atoms): 999 to 1,699 s each on 16 vCPUs (AMD EPYC 9755, Intel Xeon, Intel Xeon 6975P-C, Intel Xeon Platinum 8259CL).", "RPBE single point of a clean slab, with the search for lower states, in the DFT code (108 atoms): 339 s on 16 vCPUs (AMD EPYC).", "RPBE states of a free atom in the DFT code (1 atoms): 9 s on 8 vCPUs (AMD EPYC).", "RPBE single points for the adatom's vibrations in the DFT code, 6 runs (109 atoms): 762 to 1,463 s each on 16 vCPUs (AMD EPYC, Intel Xeon).", "r²SCAN+rVV10 single point of a clean slab, with the search for lower states, in the DFT code (108 atoms): 1,022 s on 16 vCPUs (AMD EPYC).", "r²SCAN+rVV10 states of a free atom in the DFT code (1 atoms): 33 s on 8 vCPUs (AMD EPYC).", "r²SCAN+rVV10 points that settle a minimum, and its search for lower states, in the DFT code, 3 runs (109 atoms): 948 to 1,328 s each on 32 vCPUs (AMD EPYC).", "r²SCAN+rVV10 points that settle a saddle, and its search for lower states, in the DFT code, 4 runs (109 atoms): 1,186 to 3,003 s each on 32 vCPUs (AMD EPYC, Intel Xeon)."]}